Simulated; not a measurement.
{"formula": "SrCaGe2N4", "space_group": "I-4", "property": "orbital make-up of the electronic states", "method": {"name": "r²SCAN, with Löwdin's projections of the states", "program": "our DFT code", "known_error": "In our tests on 61 crystals, our DFT code and VASP agreed within 0.05 eV on a centre and 1 point on a share nine times in ten, but another choice of orbitals often changes a share by 10 to 60% of itself, and typically moves a centre by 0.1 eV, or by 0.3 for an early metal's d and 0.7 for a metal's p."}, "notes": ["Our DFT code projects the states on free atoms' orbitals, made orthogonal by Löwdin's method, and our own script averages over energy, so counts and shares are approximate.", "A shell's centre is the mean energy of the middle 80% of its filled states, over all its element's atoms, and its marks are the means around their 10% and 90% points. Its count includes its share of the bonds, so a formally empty shell has one too.", "What a shell has below the lowest energy that is counted, as in the 2s bands of N, O and F, is left out, so its count can be short.", "Energies are from the valence-band top, and states are counted down to −12 eV, or −17 for Ge 4s. A shell may have gaps between its marks, so its centre is a mean and needn't be a level. Weight in a distant band can pull a mark far out, and the centre too.", "The shares of the highest filled and the lowest empty state are means over any states that are degenerate with them. Those within 0.3 eV can differ, since a flatter band nearby can outweigh that state.", "The empty d shells of Sr and Ca are projected on for the shares, and not for the counts.", "The d shells of Sr and Ca are wide enough to take in part of the neighbours' states, so their weight in the filled states can be too high.", "The remaining notes are on the crystal's structure and ground state.", "The gap in r²SCAN is typically 20 to 30% too narrow, by our tests."], "caution": "Some of these results are doubtful; see the notes after them.", "structure": {"cell": {"a": 5.532, "c": 7.189}, "sites": [["Sr", "2a", 0, 0, 0], ["Ca", "2c", 0, 0.5, 0.25], ["Ge", "2b", 0, 0, 0.5], ["Ge", "2d", 0, 0.5, 0.75], ["N", "8g", 0.1602, 0.2419, 0.6326]], "relaxed_in": "r²SCAN", "starting_structure": "a calculated one from the Open Quantum Materials Database"}, "values": {"filled_shells": {"Ge 4s": {"electrons_per_atom": 1.0, "centre_eV": -10.35, "lower_mark_eV": -16.2, "upper_mark_eV": -5.0}, "Ge 4p": {"electrons_per_atom": 1.3, "centre_eV": -3.81, "lower_mark_eV": -6.2, "upper_mark_eV": -1.7}, "N 2p": {"electrons_per_atom": 4.5, "centre_eV": -2.14, "lower_mark_eV": -5.7, "upper_mark_eV": -0.6}}, "shares_within_0.3_eV_of_the_valence_band_top_percent": {"N 2p": 92, "Ca 3d": 1, "Sr 4d": 1, "Ge 4p": 1, "the rest": 4}, "shares_within_0.3_eV_of_the_conduction_band_bottom_percent": {"N 2p": 13, "Ge 4s": 9, "Ca 3d": 2, "the rest": 76}, "shares_of_the_highest_filled_state_percent": {"N 2p": 95, "Sr 4d": 2, "Ca 3d": 1, "the rest": 2}, "shares_of_the_lowest_empty_state_percent": {"N 2p": 9, "Ge 4s": 8, "Ca 3d": 1, "the rest": 81}}, "ground_state": {"method": "r²SCAN", "program": "our DFT code", "energy_above_hull_meV_per_atom": 27, "magnetic_order": "none"}, "notes_on_the_results": {"notes": ["The rest of the states lies in shells that aren't named, such as most elements' outer s, or in no orbital, as between the atoms. At the conduction-band bottom it is so large that the named shells are a poor description. Most metals' empty p shells aren't projected on, so their neighbours' counts and shares take in part of that weight."]}, "run_times": {"this_property": ["Our DFT code, r²SCAN single point with density of states, 2 runs (8 atoms, 7×7×7 k-mesh, 14×14×14 k-mesh for the density of states): 19 to 20 s each on 16 vCPUs (AMD EPYC).", "Of these, the runs added for the analysis of the shells (methods run: r²SCAN) used 5.3 vCPU-minutes.", "Of these, the runs added for the analysis of the band edges (methods run: r²SCAN) used 5.1 vCPU-minutes.", "A calculation may also rest on runs that weren't added for it."]}}